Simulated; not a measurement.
{"formula": "V4Ga3Al2", "space_group": "C2/m", "property": "magnetic ground state among collinear orders", "method": {"name": "r²SCAN", "program": "dft", "known_error": "On metals of V to Ni other than oxides and halides in our tests, it told rightly whether a magnet has a net moment or is an antiferromagnet in 82 of 96, made strong magnets' net moments 14% too large on average, and gave moments to 13 of 22 that have no magnetic order. Its competing phases and elements may have used any of our builds. Put on one zero, their energies agreed within 0.13 meV per atom in nine of ten, but about one magnetic run in fifty ended in another state."}, "notes": ["The moments are spins alone, and a site's is that within a sphere whose radius is about 0.4 of its atom's shortest bond.", "A label such as V1 counts that element's sites, in the structure's order.", "Plain r²SCAN's moments in the antiferromagnetic metals that we tested were about right where the measured ones are large, but 1 to 2 μB too high where those are about 2 μB or less. Plain r²SCAN also gives moments, small or large, to many metals that have no magnetic order.", "r²SCAN's large moments on V made several metals' volumes over 5% too large in our tests."], "caution": "Some of these results are doubtful; see the notes after them.", "values": {"magnetic_order": "antiferromagnetic", "kind_of_order_is_decided_in_this_method": true, "net_moment_μB_per_formula_unit": 0.0, "site_moments_μB": {"V1": [1.54, -1.54], "V2": [1.44, -1.44]}, "list_of_orders": [{"order": "the ground state's order (spins opposed in all of the V1–V2 pairs at 2.62 Å, all of the V2–V2 pairs at 2.73 Å, none of the V1–V1 pairs at 3.08 Å and all of the V1–V2 pairs at 3.99 Å)", "energy_meV_per_magnetic_atom": -89}, {"order": "spins opposed in all of the V1–V2 pairs at 2.62 Å, all of the V2–V2 pairs at 2.73 Å, all of the V1–V1 pairs at 3.08 Å and all of the V1–V2 pairs at 3.99 Å", "energy_meV_per_magnetic_atom": -74}, {"order": "spins opposed in all of the V1–V2 pairs at 2.62 Å, none of the V2–V2 pairs at 2.73 Å, none of the V1–V1 pairs at 3.08 Å and none of the V1–V2 pairs at 3.99 Å (0.7 to 1.0 μB on V)", "energy_meV_per_magnetic_atom": -6.6}, {"order": "spins opposed in all of the V1–V2 pairs at 2.62 Å, none of the V2–V2 pairs at 2.73 Å, none of the V1–V1 pairs at 3.08 Å and all of the V1–V2 pairs at 3.99 Å (0.6 to 1.1 μB on V)", "energy_meV_per_magnetic_atom": 0}]}, "structure": {"cell": {"a": 9.19, "b": 3.433, "c": 8.661, "beta": 107.4}, "sites": [["V", "4i", 0.0006, 0, 0.6777], ["V", "4i", 0.3335, 0, 0.1154], ["Ga", "2a", 0, 0, 0], ["Ga", "4i", 0.341, 0, 0.4468], ["Al", "4i", 0.3325, 0, 0.7786]], "relaxed_in": "r²SCAN", "starting_structure": "a calculated one from the Alexandria database"}, "ground_state": {"method": "r²SCAN", "program": "dft", "energy_above_hull_meV_per_atom": 77}, "notes_on_the_results": {"notes": ["By their coarse meshes of k-points, the list's energies can be several meV off.", "Spins are opposed in all of the V1–V2 pairs at 2.62 Å and in all of the V2–V2 pairs at 2.73 Å. Only some starts reach its moments, and DFT often gives such a metal moments that the real one lacks, so this one's may not be real.", "This is the lowest state found from 22 collinear starts. The list's distances and energies, per V, are from rougher runs with fewer k-points, on one structure close to the final one. With the two compared states relaxed and with the full k-points, this state lies 56 meV per V below the state without moments."]}}